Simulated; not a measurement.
{"formula": "BaSrF2", "space_group": "R-3m", "property": "plasma frequency and Fermi velocity", "method": {"name": "r²SCAN", "program": "The DFT code and BoltzTraP2 26.3.1", "known_error": "In our tests on 28 metals, its plasma frequencies missed the measured ones by 13% in the median and were mostly too high, most of all in the magnets Fe and FeSn, at 1.7 and 2.6 times the measured."}, "notes": ["BoltzTraP2 interpolated the bands from 4336 irreducible k-points. The sums over the Fermi surface are at 300 K, without spin–orbit coupling. The plasma frequency is Drude's, unscreened. All electrons are taken to have one mean free path λ, which isn't calculated. Correlations that make electrons heavier are left out."], "caution": "Some of these results are doubtful; see the notes after them.", "values": {"plasma_frequency_eV": 1.34, "rms_fermi_velocity_1e5_m_per_s": 3.16, "resistivity_times_mean_free_path_1e-16_ohm_m2": 94.2, "lowest_plasma_frequency_eV": 1.04, "highest_plasma_frequency_eV": 1.47, "resistivity_times_mean_free_path_along_best_axis_1e-16_ohm_m2": 81.5, "resistivity_times_mean_free_path_along_worst_axis_1e-16_ohm_m2": 137}, "structure": {"cell": {"a": 4.45, "c": 19.871}, "sites": [["Ba", "3a", 0, 0, 0], ["Sr", "3b", 0, 0, 0.5], ["F", "6c", 0, 0, 0.3776]], "relaxed_in": "r²SCAN", "starting_structure": "a calculated one from the Alexandria database"}, "ground_state": {"method": "r²SCAN", "program": "dft", "energy_above_hull_meV_per_atom": 79, "magnetic_order": "none"}, "notes_on_the_results": {"notes": ["The plasma frequency is 1.47 eV in the ab plane and 1.04 along c, with a root mean square of 1.34. On their own k-mesh, these sums have 0.20 states per eV and atom at the Fermi level.", "The resistivity times λ is 81.5 × 10⁻¹⁶ Ω m² in the ab plane and 137 along c, with a harmonic mean of 94.2.", "In this method it has few carriers, whose number rests on a slight overlap of the bands, so these figures are only rough."]}, "run_times": {"this_property": ["r²SCAN single point with band energies, 6 runs (4 atoms, 392 k-points): from 12 s (bands at 213 k-points) to 18 s (bands at 320 k-points) on 4 vCPUs (AMD EPYC), summing to 89 s.", "r²SCAN single point with band energies, 3 runs (4 atoms, 392 k-points): from 5 s (bands at 512 k-points) to 20 s (bands at 4,336 k-points) on 16 vCPUs (AMD EPYC), summing to 35 s.", "BoltzTraP2, band interpolation and Boltzmann transport, 4 runs (4 atoms, 2 bands): from 3 s (98 irreducible k-points) to 11 s (1,513 irreducible k-points) on 4 vCPUs (AMD EPYC), summing to 21 s.", "BoltzTraP2, band interpolation and Boltzmann transport (4 atoms, 2 bands, 4,336 irreducible k-points): 66 s on 32 vCPUs (AMD EPYC).", "Together these used 52 vCPU-minutes."]}}